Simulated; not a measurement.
{"formula": "Ba4Sr3In", "space_group": "P4/mmm", "property": "magnetic ground state among collinear orders", "method": {"name": "r²SCAN", "program": "dft", "known_error": "On metals with no moment on V to Ni or in an f shell in our tests, it told rightly whether a magnet has a net moment or is an antiferromagnet in 4 of 7, gave moments to 7 of 18 that have no magnetic order, and made weak magnets' moments several times too large. Its competing phases and elements may have used any of our builds. Put on one zero, their energies agreed within 0.13 meV per atom in nine of ten, but about one magnetic run in fifty ended in another state."}, "notes": ["The moments are spins alone, and a site's is that within a sphere whose radius is about 0.4 of its atom's shortest bond.", "A label such as Ba2 counts that element's sites, in the structure's order."], "caution": "Some of these results are doubtful; see the notes after them.", "values": {"magnetic_order": "antiferromagnetic", "kind_of_order_is_decided_in_this_method": true, "net_moment_μB_per_formula_unit": 0.0, "site_moments_μB": {"Ba2": [0.05, -0.05], "Sr2": [0.05, -0.05], "In": [0.21, -0.21]}}, "structure": {"cell": {"a": 4.221, "c": 25.293}, "sites": [["Ba", "2g", 0, 0, 0.1382], ["Ba", "2g", 0, 0, 0.4173], ["Sr", "1c", 0.5, 0.5, 0], ["Sr", "2h", 0.5, 0.5, 0.2755], ["In", "1d", 0.5, 0.5, 0.5]], "relaxed_in": "r²SCAN", "starting_structure": "a calculated one from the Alexandria database"}, "ground_state": {"method": "r²SCAN", "program": "dft", "energy_above_hull_meV_per_atom": 27}, "notes_on_the_results": {"notes": ["By their coarse meshes of k-points, the list's energies can be several meV off.", "DFT often gives a metal weak moments that the real one lacks, so this one's may not be real.", "This is the lowest state found from 12 collinear starts. The list's distances and energies, per In, are from rougher runs with fewer k-points, on the structure relaxed from parallel spins. With the two compared states relaxed and with the full k-points, this state lies 30 meV per In below parallel spins. The list leaves out the state without moments, which lies at +196."]}}